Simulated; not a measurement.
{"formula": "Cs2PtF6", "space_group": "P-3m1", "property": "lattice thermal conductivity", "of": {"temperature_K": 600}, "method": {"name": "the phonons' Boltzmann equation with three-phonon, four-phonon and isotope scattering, and wave-like tunnelling between branches, on forces from r²SCAN", "program": "The DFT code, phono3py 4.13 and FourPhonon 1.3, with our own scripts for the force constants", "known_error": "In our tests near 300 K, some in PBEsol, crystals that were too anharmonic for this method or had imaginary modes came out at 0.3 to 4 times the measured value."}, "notes": ["The crystal is taken as perfectly ordered, and any mixing of its elements on one kind of site, as in a solid solution, would usually lower the conductivity, and greatly if their masses differ widely.", "Wavevectors q are in the reciprocal axes of the conventional cell.", "The values leave out spin–orbit coupling.", "The remaining notes are on the crystal's structure and ground state.", "In our tests on compounds of Rh, Ir, Pd, Pt or Au with oxygen or a halogen, the gap in r²SCAN was typically 30 to 50% narrower than HSE06's, which may itself be too wide.", "With spin–orbit coupling a gap in r²SCAN is usually too narrow, so it needn't be nearer the real one than the gap without."], "caution": "Some of these results are doubtful; see the notes after them.", "structure": {"cell": {"a": 6.231, "c": 5.009}, "sites": [["Cs", "2d", "1/3", "2/3", 0.2944], ["Pt", "1a", 0, 0, 0], ["F", "6i", 0.1512, 0.8488, 0.7865]], "relaxed_in": "r²SCAN", "starting_structure": "a calculated one from the Materials Project"}, "values": {"conductivity_W_per_m_K": null}, "ground_state": {"method": "r²SCAN", "program": "dft", "energy_above_hull_meV_per_atom": 0, "magnetic_order": "none"}, "notes_on_the_results": {"notes": ["The conductivity isn't settled, since at 600 K the calculated widths of its phonons are on average 18.0% of their frequencies, counting none as over 100%, and we trust this perturbation theory only up to 8%. Without four-phonon scattering, whose calculated rates are unsure once they are so high, the mean width would be 4.1%. The fitted force constants give no imaginary phonon.", "The solution itself came to 0.58 W/(m K), as a mean over directions. That and the figures below may be far off, and count as no values. In our tests, crystals that were too anharmonic mostly came out at 0.4 to 0.9 times their measured conductivities, but CuI at 4 times. The force constants were fitted to the forces in 100 randomly displaced supercells, with Born charges found by perturbation theory with r²SCAN.", "By direction, the solution came to 0.64 W/(m K) in the plane of a and b, and 0.47 along c.", "The heat capacity is 2.12 MJ/(m³ K). In displacements as large as classical thermal motion's, the cubic forces are 27% of the harmonic ones. The strongest bonds set that figure, which says little of a loosely held atom. Over all the modes, most of which carry little heat, the phonons' widths are on average 18.0% of their frequencies, and would be 4.1% without four-phonon scattering. Four-phonon collisions make 30% of the scattering of those that carry the heat.", "Half of the heat is carried by phonons below 35 cm⁻¹, and nine tenths below 71, in a spectrum that reaches 590 and whose widest gap runs from 283 to 539. Half is carried by free paths of over 3.2 nm, in modes that hold 1.6% of the heat capacity. Half is carried by phonons that are faster than 1.4 km/s, and half by those that live longer than 2.0 ps. These medians follow whichever modes still carry the heat, so more scattering can raise them.", "By frequency, in steps of 20 cm⁻¹ from zero, the shares of the heat are 22, 40, 19, 11, 2, 0, 0, 0, 0 and 1%, with 4% above 200. By branch, counted from the lowest at each wavevector, the first 6 carry 21, 28, 26, 3, 6 and 5%, and the other 21 together 10%.", "These are the 8 modes with the largest shares of the heat on this mesh of 1,053 wavevectors, each with its number of equivalent wavevectors, its frequency, speed and lifetime, and their joint share: branch 2 at q = (1/9, 0, 0), ×6, 11 cm⁻¹, 1.6 km/s, 16 ps, 3.8%; branch 3 at q = (1/9, 0, 0), ×6, 20 cm⁻¹, 2.9 km/s, 4.8 ps, 3.6%; branch 3 at q = (0, 0, 1/13), ×2, 12 cm⁻¹, 2.3 km/s, 19 ps, 2.3%; branch 3 at q = (1/9, 1/9, 1/13), ×12, 35 cm⁻¹, 2.5 km/s, 2.8 ps, 2.2%; branch 3 at q = (0, 1/9, 1/13), ×6, 24 cm⁻¹, 2.8 km/s, 3.8 ps, 2.1%; branch 3 at q = (1/9, 1/9, 0), ×6, 33 cm⁻¹, 2.6 km/s, 4.0 ps, 1.8%; branch 1 at q = (1/9, 0, 1/13), ×6, 12 cm⁻¹, 1.5 km/s, 11 ps, 1.7%; branch 3 at q = (1/9, 0, 1/13), ×6, 22 cm⁻¹, 2.5 km/s, 3.7 ps, 1.7%. The modes nearest Γ also stand for the longer waves that the mesh misses, so their shares, and those of the lowest frequencies, depend on the mesh. The four-phonon rates are sampled at random, so the lifetime and share of a mode that is scattered mostly that way can be far off.", "It would be 79% higher without four-phonon scattering, the same with one isotope of each element, and the same by relaxation times, which treat every collision as resisting the flow. The rise without four-phonon scattering is more than those collisions' share suggests, partly since it rests on modes with little other scattering, which are sampled coarsely. Tunnelling between modes gives 49% of it, or 0.28 W/(m K), which is left out of the shares of the heat above. Our own correction for the longest sound waves, which phono3py's mesh samples poorly, gives 5% of the conductivity. In grains of 100 nm, whose walls scatter every phonon, it is 0.56 W/(m K), or 97% as much. Of the heat in those grains, tunnelling aside, half is carried below 36 cm⁻¹ and nine tenths below 72, and the lowest three branches carry 75%. With the bulk crystal's tunnelling, the conductivity within such a grain is 0.62 W/(m K) along a, 0.62 along b and 0.45 along c. Tunnelling isn't calculated again for the mean values without four-phonon scattering, with one isotope of each element and in grains, but is held at 0.28 W/(m K).", "By the fitted force constants, the lowest optical mode at Γ is 59 cm⁻¹, moving the atoms mostly along c, with 100% of its kinetic energy on Cs; and the lowest mode of the waves that double the cell, at A, is 38 cm⁻¹, moving the atoms mostly perpendicular to c, with 40% of its kinetic energy on Pt, 37% on Cs and 23% on F. Under 40 cm⁻¹ the fit can be off by tens of cm⁻¹, and can hide a weak instability.", "At 600 K its phonons are strongly damped. Heat then also shifts their frequencies, which is left out, and can change the value by a third or more.", "A separate calculation of its harmonic spectrum, by frozen waves, found no imaginary mode at its own wavevectors."]}, "run_times": {"this_property": ["Drawing of randomly displaced supercells: 2 s on 4 vCPUs (Intel Xeon).", "r²SCAN single point, 102 runs: from 7 s (27 atoms, 4 k-points) to 26 s (45 atoms, 6 k-points) on 4 vCPUs (AMD EPYC), summing to 23 min.", "r²SCAN single point, 2 runs (45 atoms, 9 k-points): 8 to 12 s each on 16 vCPUs.", "r²SCAN DFPT permittivity and Born charges with their ground state (9 atoms, 80 k-points, further k-points of its own for the field's response): 9 s on 16 vCPUs (AMD EPYC).", "phono3py and FourPhonon, phonon Boltzmann transport with three-phonon scattering and randomly sampled four-phonon processes, after a fit of force constants to given forces (9 atoms, 1,053 three-phonon q-points): 3.4 min on 16 vCPUs (Intel Xeon).", "Together these used 2.6 vCPU-hours."]}}